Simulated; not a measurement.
{"formula": "Ba3AlSb3", "space_group": "Cmce", "property": "band gap under pressure", "method": {"name": "r²SCAN+rVV10, from cells of slightly less and more volume with the shape and atoms relaxed, at 0 K", "program": "dft", "known_error": "In our tests of r²SCAN on nine mostly stiff crystals without moments, the gap's dE/d ln V was on average 1.0 eV from the measured one and its dE/dP 7 meV per GPa, though a soft crystal's error per GPa can be many times that."}, "notes": ["The slopes leave out spin–orbit coupling, which can change them.", "The remaining notes are on the crystal's structure and ground state.", "Without spin–orbit coupling, a narrow gap in r²SCAN+rVV10 of a compound of Sb, Te, Hg or Tl can be too wide as well as too narrow.", "With spin–orbit coupling a gap in r²SCAN+rVV10 is usually too narrow, so it needn't be nearer the real one than the gap without."], "caution": "The crystal's structure or ground state is in some doubt; see the notes after the results.", "structure": {"cell": {"a": 21.16, "b": 7.212, "c": 14.128}, "sites": [["Ba", "8f", 0, 0.1845, 0.1483], ["Ba", "16g", 0.1744, 0.1941, 0.8707], ["Al", "8d", 0.415, 0, 0], ["Sb", "8f", 0, 0.2049, 0.3989], ["Sb", "16g", 0.1589, 0.1996, 0.6197]], "relaxed_in": "r²SCAN+rVV10", "starting_structure": "a calculated one from the Materials Project"}, "values": {"gap_slope_with_pressure_meV_per_GPa": -37.3, "gap_slope_with_log_volume_eV": 1.29, "least_direct_gap_slope_with_log_volume_eV": 1.29, "hydrostatic_bulk_modulus_GPa": 34.5}, "ground_state": {"method": "r²SCAN+rVV10", "program": "dft", "energy_above_hull_meV_per_atom": 0, "band_gap_eV": 0.72, "band_gap_with_spin_orbit_eV": 0.58, "magnetic_order": "none"}, "notes_on_the_results": {"notes": ["With 2% less and more volume (steps of 0.02 in ln V), and the shape and atoms relaxed, the pressure changes by +0.72 and −0.66 GPa, which is a bulk modulus of 34.5 GPa. Each 1% of volume changes a by 0.35%, b by 0.33% and c by 0.31%.", "The r²SCAN+rVV10 gap changes by −27 meV when squeezed and by +25 meV when stretched, so dE/d ln V is 1.29 eV and dE/dP is −37.3 meV per GPa.", "The gap stays direct, so the least direct gap has nearly the same slope.", "The remaining notes are on the crystal's structure and ground state.", "Learned potentials relaxed some other structures of this formula and put them higher, and DFT didn't calculate them, so one may still be lower.", "The ground state's band edges weren't searched for again with spin–orbit coupling, so its gap with that may be too wide."]}, "run_times": {"this_property": ["r²SCAN+rVV10 relaxation in a fixed cell, 6 runs (28 atoms, 45 k-points): from 19 s (1 step) to 49 s (3 steps) on 16 vCPUs (AMD EPYC), summing to 3.7 min.", "r²SCAN+rVV10 single point with band energies, 3 runs (28 atoms, 24 k-points, bands at 16 k-points): 24 to 30 s each on 16 vCPUs (AMD EPYC), summing to 80 s.", "Together these used 81 vCPU-minutes."]}}